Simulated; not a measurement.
{"film": "amorphous In–Zn oxide (In:Zn = 1:2)", "defect": "two H in an oxygen vacancy", "series": "Pairs of H in oxygen vacancies in amorphous In–Zn oxide (In:Zn = 1:2), from site to site", "method": "Plane-wave PAW DFT in our DFT code, at the one k-point (¼, ¼, ¼) and at the film's own fixed lattice. r²SCAN found the structures, with the middle of a smooth cutoff at 330 eV in the searches and then at 540 eV. HSE06, DD-PBE0 and HISS are single points at those structures, at 510 eV. DD-PBE0 has 1/ε∞ = 0.249 of exact exchange, by the film's calculated ε∞, and HISS is a double range-separated hybrid. An even number of electrons was relaxed without spin, and then tested for a lower magnetic state in r²SCAN, but in the hybrids only at saddles with a narrow gap. \"HSE06, relaxed\" is no single point, but has each structure converged again in HSE06. At each charge DFT relaxed starting structures about the site, and for a full shell that stayed there a learned potential proposed more. The lowest form at the site was taken, which needn't be the lowest in the cell. Where hops were searched, it then settled, step by step, into any lower minimum that it reaches with its electrons kept, either over less than 0.2 eV or, if that minimum is no hop away, by a way no higher than its lowest hop. Values are for the settled form unless they say otherwise. At charge 0 only forms with both H on metals were searched, and others may lie lower. At +2, which was searched less widely, the pair is H₂, or one H on metal with a hydroxyl near it. A formation energy has the Fermi level at the conduction edge, counts O from ½O₂ and H from ½H₂ at rest, and has Kumagai and Oba's correction for a charge's images. A level (q/q′) is the Fermi level at which those charges tie. Levels are counted from the same method's conduction edge in the perfect cell, with its atoms at rest, so a negative one is in the gap and a positive one in the band. That edge is at Γ, from a 2×2×2 mesh. Electrons that spread over more than a quarter of the atoms are the band's, and give no value. Atoms' shares and charges, lengths and harmonic wavenumbers are r²SCAN's. A free energy adds the ideal gas and three modes for each atom that comes or goes, and no other change in the film's vibrations or edges. To see whether the glass itself had relaxed, each full shell's form was undone, with any missing O put back in the best of up to 25 holes. A form one hop away wasn't, and may include such a gain. It's the end of one of the lowest few hops, and others may end lower. In, Ga and Zn count as bonded to O within 2.65, 2.35 and 2.5 Å, and to H within 2.45, 2.2 and 2.25. A bond to O is broken or made if it passes that by 0.15 Å on both sides. Coordinates are in Å from the O, the vacant site, the H or the middle of two H.", "film's_making": "The film is modelled by 7 cubic, periodic and stoichiometric cells of 156 atoms, with no surface and no hydrogen of their own. A learned potential cooled each from a melt, at 10 K/ps from 1,900 to 700 K, at no pressure. 1 more of this film's cells was dropped for beginning to crystallise. r²SCAN relaxed the cells to zero pressure, though a cube keeps a shear stress of about 1 GPa, and aged them: it put a vacancy (neutral, and +2) or a proton at each O, or a hydride beside each metal atom, relaxed, undid that and relaxed again, and kept any form that was over 0.04 eV lower with no O–O or metal–metal bond. A wider search can still find lower ones. A sputtered or ALD film isn't made so, and its structure may differ.", "known_errors": "At 34 sites r²SCAN's search was repeated with twice the effort and another seed. Of their 60 forms, 49 kept their energy within 0.05 eV. Seven came out lower, by up to 0.4 eV (about 30% of r²SCAN's gap), and four higher, by up to 0.75. Forms in five compositions were relaxed again in cells eight times as large, in r²SCAN at the lower cutoff and with no new search. Some bare vacancies then gave their electrons to the band, and fell by 0.4 to 1.5 eV (30% of r²SCAN's gap or more), so the small cell can hold forms that a film wouldn't. They were all three neutral ones whose filled level lay within 0.3 eV of the conduction edge, three of 13 from there to 0.7, and seven of nine at +1 within 0.6, but none of 13 deeper forms. With electrons kept at the defect, 39 levels moved by 0.05 eV (root mean square; 4% of that gap), and 81 formation energies by 0.06, but 20 others, in which more than five atoms move over 0.5 Å, by 0.18 (15%). At the same structures, 16 r²SCAN levels differed in VASP by 0.04 eV, and 40 formation energies by 0.07 (root mean squares; 3 and 5% of the gap). From each method's conduction edge, 29 levels lay on average 0.57 eV higher in r²SCAN than in the RPA with G₀W₀'s edge, and 0.40 higher in HSE06 (19 and 14% of G₀W₀'s gap). DD-PBE0's and HISS's differed from the RPA's by 2 and 5% of it (root mean squares), though their gaps are 17% wider.", "lab_check": "We found no measured thermodynamic level or formation energy of this defect in an amorphous film, so those and their trends with composition are unchecked. HSE06's gap of amorphous InGaZnO₄ is 21% under measured ones, and DD-PBE0's and HISS's are 8 to 9% over.", "cell": {"atoms": "In24 Zn48 O84", "side_Å": 12.48, "film's_density_g/cm³": 6.17}, "site": "cell 5, site 74 (InZn3), an O that was chosen at random, apart from its cell's others", "that_O_in_the_perfect_film": {"its_metals_(and_how_many_O_each_has)": "Zn at 1.92 Å (4 O), Zn at 1.99 Å (4 O), Zn at 2.08 Å (5 O), In at 2.10 Å (4 O)", "Bader_charge_e": -1.29, "electron's_potential_energy_over_the_mean_at_O_eV": -0.4, "atoms_within_3.5_Å_xyz": "O 0.00 0.00 0.00; Zn 1.66 -0.66 -0.71; Zn 0.77 1.32 1.27; Zn -0.37 -1.52 1.37; In -1.62 0.18 -1.32; O 1.96 -1.62 1.08; O -1.64 -0.10 2.23; O -0.51 2.72 1.20; O -1.36 -1.56 -2.37; O 1.39 -2.39 -1.56; O -1.17 1.95 -2.31; O -3.17 0.81 -0.14; O 3.03 0.58 -1.12; In -2.35 1.85 1.59; O 1.18 0.75 3.11; O -1.00 -3.23 0.44; Zn -0.45 -3.10 -1.42"}, "cell's_gap_eV": {"r²SCAN": 0.97, "HSE06": 2.05, "DD-PBE0": 2.73, "HISS": 2.95, "HSE06, relaxed": 2.1}, "calculated_static_permittivity_in_the_correction": 14.1, "charges": [{"charge": "+2", "starting_structures": "31, of which 1 went to another place or bonding", "hydrogen_is": "one H on metal and a hydroxyl", "hydrogen": [{"nearest_O_Å": 2.465, "its_metals": "Zn at 1.68 Å (3 O), In at 1.86 Å (4 O), Zn at 1.99 Å (4 O)", "other_H_Å": 2.831, "Bader_charge_e": -0.43}, {"nearest_O_Å": 0.97, "next_O_Å": 2.08, "between_those_O_Å": 2.71, "nearest_O's_metals": "In at 2.17 Å (6 O), In at 2.18 Å (6 O), Zn at 2.19 Å (4 O)", "other_H_Å": 2.831, "Bader_charge_e": 0.57}], "from_the_chosen_site_Å": 1.85, "film's_change": {"furthest_move": "O by 1.27 Å", "move_over_0.5_Å": "2 O and 2 Zn", "bonds_broken": "2 Zn–O", "bonds_made": "1 In–O and 2 Zn–O"}, "atoms_within_3.5_Å_xyz": "H 1.24 0.69 -0.02; H -1.24 -0.68 0.02; In -0.01 1.60 -1.06; Zn 1.02 -0.34 1.67; O 0.28 -1.96 0.64; O -0.08 -0.25 -2.09; O -2.12 -1.04 -0.18; Zn 0.89 -1.87 -1.23; O -0.25 1.03 2.40; O -1.80 1.97 -0.06; Zn 2.86 0.66 -0.47; Zn -1.89 -1.00 -2.36; O 2.69 -1.09 -1.34; O 0.85 3.04 0.58; O 3.13 -0.32 1.28; In -1.82 -2.73 1.12", "H's_wavenumbers_cm⁻¹": [3661, 1572, 943, 919, 716, 707], "formation_energy_eV": {"r²SCAN": 1.7, "HSE06": 1.87, "DD-PBE0": 2.48, "HISS": 2.79, "HSE06, relaxed": 1.93}, "of_which_the_images'_correction_in_r²SCAN_eV": 0.41, "to_add_for_a_free_energy_eV": {"for its O, against 0.2 bar of O₂": {"100 °C": -0.39}, "for its H, against 0.05 bar of H₂": {"100 °C": 0.76}, "note": "Those two gases can't be in equilibrium together. In H₂, water sets a far lower potential for O, which wasn't calculated."}}, {"charge": "+1", "starting_structures": "2, of which 1 gave electrons to the conduction band", "hydrogen_is": "two H on metals", "hydrogen": [{"nearest_O_Å": 2.499, "its_metals": "Zn at 1.64 Å (3 O), In at 2.10 Å (4 O)", "other_H_Å": 2.342, "Bader_charge_e": -0.29}, {"nearest_O_Å": 2.417, "its_metals": "Zn at 1.71 Å (4 O), Zn at 1.85 Å (3 O), In at 1.96 Å (4 O)", "other_H_Å": 2.342, "Bader_charge_e": -0.35}], "from_the_chosen_site_Å": 1.0, "film's_change": {"furthest_move": "O by 1.30 Å", "move_over_0.5_Å": "2 O and 2 Zn", "bonds_broken": "2 Zn–O", "bonds_made": "1 In–O and 2 Zn–O"}, "formation_energy_eV": {"r²SCAN": 4.29, "HSE06": 4.73, "DD-PBE0": 5.05, "HISS": 5.48, "HSE06, relaxed": 4.73}, "of_which_the_images'_correction_in_r²SCAN_eV": 0.08}, {"charge": "0", "starting_structures": "39", "hydrogen_is": "two H on metals", "hydrogen": [{"nearest_O_Å": 2.532, "its_metals": "Zn at 1.62 Å (3 O), In at 2.04 Å (4 O)", "other_H_Å": 2.621, "Bader_charge_e": -0.45}, {"nearest_O_Å": 2.576, "its_metals": "Zn at 1.62 Å (4 O), In at 1.82 Å (4 O)", "other_H_Å": 2.621, "Bader_charge_e": -0.45}], "from_the_chosen_site_Å": 0.97, "film's_change": {"furthest_move": "O by 1.25 Å", "move_over_0.5_Å": "3 O and 2 Zn", "bonds_broken": "2 Zn–O", "bonds_made": "1 In–O and 3 Zn–O"}, "H's_wavenumbers_cm⁻¹": [1958, 1579, 1005, 715, 574, 515], "formation_energy_eV": {"r²SCAN": 3.56, "HSE06": 3.41, "DD-PBE0": 3.42, "HISS": 3.52, "HSE06, relaxed": 3.41}, "to_add_for_a_free_energy_eV": {"for its O, against 0.2 bar of O₂": {"100 °C": -0.39}, "for its H, against 0.05 bar of H₂": {"100 °C": 0.62}, "note": "Those two gases can't be in equilibrium together. In H₂, water sets a far lower potential for O, which wasn't calculated."}}], "level_(+2/0)_from_the_conduction_edge_eV": {"r²SCAN": 0.93, "HSE06": 0.77, "DD-PBE0": 0.47, "HISS": 0.36, "HSE06, relaxed": 0.74}, "stable_charge_at_the_conduction_edge,_before_any_hop": {"r²SCAN": "+2", "HSE06": "+2", "DD-PBE0": "+2", "HISS": "+2", "HSE06, relaxed": "+2"}, "those_methods_agree_on_it": true, "formation_energy_of_this_site's_vacancy_with_no_H,_before_any_settling_elsewhere,_by_charge_eV": {"+2": {"r²SCAN": 2.11, "HSE06": 2.35, "DD-PBE0": 2.97, "HISS": 3.52, "HSE06, relaxed": 2.43}, "0": {"r²SCAN": 2.88, "HSE06": 2.67, "DD-PBE0": 2.69, "HISS": 3.06, "HSE06, relaxed": 2.67}}, "energy_of_filling_it_from_H₂,_for_each_H,_with_electrons_at_the_conduction_edge_eV": {"from charge 0 to 0": {"r²SCAN": 0.34, "HSE06": 0.37, "DD-PBE0": 0.36, "HISS": 0.23, "HSE06, relaxed": 0.37}, "from charge +2 to 0": {"r²SCAN": 0.72, "HSE06": 0.53, "DD-PBE0": 0.22, "HISS": 0.0, "HSE06, relaxed": 0.49}}, "repeats": [{"method": "Exact exchange with RPA correlation in our DFT code, on r²SCAN's orbitals, with a screening cutoff of 200 eV and at the same k-point and structures. The program warns of so coarse a mesh, but in one InGaZnO₄ cell a 2×2×2 one moved a level and two barriers by under 0.01 eV (about 1% of a barrier). The gap and the edge are G₀W₀'s, on r²SCAN, with a 2×2×2 mesh and a screening cutoff of 100 eV, and the images' correction is r²SCAN's.", "cell's_gap_eV": 2.33, "level_(+2/0)_from_the_conduction_edge_eV": 0.42}], "note_on_the_runs": "A run of rough relaxations has up to four, with the time of all and the steps of the longest.", "run_times": ["rough r²SCAN relaxations of a search, in our DFT code, 33 runs (156 to 157 atoms): 45 to 702 s each on 8 vCPUs (AMD EPYC, Intel Xeon).", "relaxations with a learned potential, and not DFT, 2 runs (157 atoms): 6 to 8 s each on one shared H100.", "r²SCAN relaxation and single point, in our DFT code, 3 runs (157 atoms): 142 to 673 s each on 8 vCPUs (AMD EPYC, Intel Xeon).", "single points in HSE06, DD-PBE0, HISS, with the search for lower states, in our DFT code, 2 runs (157 atoms): 985 to 3,813 s each on 16 vCPUs (AMD EPYC).", "HSE06 relaxation and single point, in our DFT code, 2 runs (157 atoms): 933 to 1,627 s each on 16 vCPUs (AMD EPYC, Intel Xeon).", "r²SCAN force constants by finite differences, in our DFT code, 3 runs (156 to 157 atoms): 160 to 758 s each on 8 vCPUs (AMD EPYC).", "rough r²SCAN relaxations of a search, in our DFT code, 2 runs (157 atoms): 241 to 268 s each on 4 vCPUs (AMD EPYC, Intel Xeon).", "single points in HSE06, DD-PBE0, HISS, with the search for lower states, in our DFT code (157 atoms): 48 s on one H100.", "HSE06 relaxation and single point, in our DFT code (157 atoms): 21 s on one H100.", "the molecule O₂ in each method, in our DFT code (2 atoms): 65 s on one H200.", "the molecule H₂ in each method, in our DFT code (2 atoms): 80 s on one H200.", "single point with r²SCAN, then GW, in our DFT code (156 atoms): 37 s on one H100.", "single point with r²SCAN, then the RPA, in our DFT code, 2 runs (157 atoms): 77 to 87 s each on one H100.", "r²SCAN relaxation and single point, in our DFT code (156 atoms): 11 s on one H200.", "single points in HSE06, DD-PBE0, HISS, with the search for lower states, in our DFT code (156 atoms): 35 s on one H200.", "HSE06 relaxation and single point, in our DFT code (156 atoms): 19 s on one H200.", "single points in r²SCAN, HSE06, DD-PBE0, HISS, with the search for lower states, in our DFT code (156 atoms): 94 s on one H200.", "single points in HSE06, with the search for lower states, in our DFT code (156 atoms): 32 s on one H200."]}